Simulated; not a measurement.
{"formula": "TlPu(AsO4)2", "space_group": "C2/m", "property": "magnetic ground state among collinear orders", "method": {"name": "r²SCAN+U (U = 1 eV on Pu)", "program": "dft", "known_error": "Our tests don't give its error for the magnetic order of a compound of Np or Pu, and it can choose the wrong order, or give one to a crystal that really has none."}, "notes": ["The moments are spins alone, and a site's is that within a sphere whose radius is about 0.4 of its atom's shortest bond.", "A label such as O1 counts that element's sites, in the structure's order.", "The values with spin–orbit coupling rest on a further run, with no atom moved and the spins started along c. All the others leave it out. A small change in an actinide's spin doesn't show that the coupling matters little.", "The moments on plutonium are the spins alone, without the orbital moment, which opposes the spin and is usually as large or larger. The real moments on plutonium, and their order, may be quite different, or they may vanish."], "caution": "Some of these results are doubtful; see the notes after them.", "values": {"magnetic_order": "ferromagnetic", "kind_of_order_is_decided_in_this_method": false, "net_moment_μB_per_formula_unit": 3.0, "magnetisation_T": 0.17, "site_moments_μB": {"Pu": 2.79, "O1": -0.03, "O3": -0.03}, "with_spin_orbit": {"sizes_of_spin_moments_μB": {"Pu": 2.62}, "net_spin_moment_μB_per_formula_unit": 2.85}, "without_it_on_the_same_k_points": {"sizes_of_spin_moments_μB": {"Pu": 2.79}, "net_spin_moment_μB_per_formula_unit": 3.0}, "list_of_orders": [{"order": "spins opposed in none of the Pu–Pu pairs at 5.23 Å and all at 8.42 Å", "energy_meV_per_magnetic_atom": -0.2}, {"order": "parallel spins", "energy_meV_per_magnetic_atom": 0}, {"order": "spins opposed in all of the Pu–Pu pairs at 5.23 Å and all at 8.42 Å", "energy_meV_per_magnetic_atom": 1.5}, {"order": "spins opposed in all of the Pu–Pu pairs at 5.23 Å and none at 8.42 Å", "energy_meV_per_magnetic_atom": 1.6}]}, "structure": {"cell": {"a": 8.748, "b": 5.729, "c": 8.422, "beta": 93.81}, "sites": [["Tl", "2a", 0, 0, 0], ["Pu", "2c", 0, 0, 0.5], ["As", "4i", 0.3695, 0, 0.7148], ["O", "4i", 0.2383, 0, 0.5529], ["O", "4i", 0.3028, 0, 0.8907], ["O", "8j", 0.0191, 0.2606, 0.3179]], "relaxed_in": "r²SCAN+U (U = 1 eV on Pu)", "starting_structure": "a calculated one from the Alexandria database"}, "ground_state": {"method": "r²SCAN+U", "program": "dft", "energy_above_hull_meV_per_atom": 99}, "notes_on_the_results": {"notes": ["By their coarse meshes of k-points, the list's energies can be several meV off.", "The magnetic order is undecided, since the lowest states are too close to rank with confidence. One of them has opposed spins and no net moment, and the values are for another.", "No state is clearly lower than this one, of those found from eight collinear starts. The list's distances and energies, per Pu, are from rougher runs with fewer k-points, on the structure relaxed from parallel spins. With the full k-points, and relaxed only where that promised a gain, the best other state lies 0.1 meV per Pu lower. That is so slight that parallel spins are shown by convention. The gap depends on the order: in r²SCAN+U and on the same k-points, another state, with opposed spins and no net moment, has a gap that is 0.05 eV wider. The list leaves out further states, from +1.6 up.", "The electrons with a U may settle in several states, and this is the lowest that a search found in this cell. A run that starts from free atoms' orbitals, with high parallel spins, ends instead in another insulating state. That lies 6 meV per atom above the lowest state that a search of the orbitals finds, with both on a starting guess that a learned potential had relaxed and DFT hadn't."]}}